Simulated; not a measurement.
{"formula": "YAgSe2", "space_group": "P2_12_12_1", "property": "surface energy and band edges", "of": {"face": "(0 1 0)", "termination": "Se, with Se at 0.56 Å and YAg at 1.34 Å beneath it as cut"}, "method": {"name": "r²SCAN on a slab, with HSE06 for the band edges that are marked so", "program": "dft", "known_error": "In our tests on ten faces, ionisation energies were on average 0.4 eV off in HSE06 and 0.8 in r²SCAN, and up to 1.1 and 1.7 too low (MgO), and seven faces' affinities 0.3 and 0.4 eV off on average, and up to 0.9 and 1.2; the surface energy is untested."}, "notes": ["The cut parts a slightly buckled plane of atoms, and a face that ends in the whole plane can have very different values.", "The cut breaks 10.3 Ag–Se (2.71 to 2.74 Å) and 3.4 Y–Se (2.86 Å) bonds per nm², for the two new faces together.", "The slab is bare and stoichiometric. A learned potential (PET-OMat) chose its cut and starting positions, from which r²SCAN relaxed it, with its middle held. A reconstruction may have been missed.", "The remaining notes are on the crystal's structure and ground state.", "A real form can lie above another if it is made at high pressure or temperature. DFT can also misrank two forms, as r²SCAN puts rutile above anatase, and hcp Co above bcc.", "r²SCAN puts Cu's and Ag's filled d levels too high, so such a compound's gap is typically 0.6 to 1.1 eV too narrow, and can close."], "caution": "Some of these results are doubtful; see the notes after them.", "structure": {"cell": {"a": 4.243, "b": 6.821, "c": 13.787}, "sites": [["Ag", "4a", 0.005, 0.2051, 0.3743], ["Y", "4a", 0.2302, 0.7055, 0.3725], ["Se", "4a", 0.2305, 0.5905, 0.7262], ["Se", "4a", 0.2349, 0.991, 0.5258]], "relaxed_in": "r²SCAN", "starting_structure": "a calculated one from the Materials Project", "slab": {"atoms": 48, "thickness_A": 20.5, "surface_cell": {"a": 4.24, "b": 13.79, "gamma": 90.0}}}, "values": {"surface_energy_J_per_m2": 0.56, "ionisation_energy_eV": 5.98, "electron_affinity_eV": 4.41, "ionisation_energy_hse06_eV": 6.3, "electron_affinity_hse06_eV": 4.25, "gap_at_face_eV": 1.57, "tensile_surface_stress_averaged_over_directions_N_per_m": 0.0, "outer_atoms_move_out_from_slab_middle_A": {"Se": 0.05}}, "ground_state": {"method": "r²SCAN", "program": "dft", "energy_above_hull_meV_per_atom": 10, "magnetic_order": "none"}, "notes_on_the_results": {"notes": ["Relaxing forms new Ag–Se bonds of 2.59 Å in place of severed ones.", "It moves Ag atoms by up to 1.6 Å, so the values are of a face that has rearranged, and may no longer end as it was cut.", "The remaining notes are on the crystal's structure and ground state.", "The crystal lies 10 meV per atom above another structure of this formula, one built by analogy with a form of YAgTe₂, in space group P-42_1m."]}, "run_times": {"this_property": ["The learned potential PET-OMat, first guess at the structure, which DFT may not use (16 atoms): 10 s on 4 vCPUs (AMD EPYC).", "The learned potential PET-OMat, screening and relaxations of candidate slabs, 3 runs (at most 128 atoms): from 91 s (1 face) to 10 min (13 faces) on 16 vCPUs (AMD EPYC), summing to 15 min.", "r²SCAN relaxation in a fixed cell, 8 runs (cell with vacuum): from 11 s (16 atoms, 12 k-points, 6 steps) to 54 s (48 atoms, 8 k-points, 7 steps) on 16 vCPUs (AMD EPYC), summing to 4.1 min.", "r²SCAN single point, 9 runs: from 17 s (16 atoms, 6 k-points, cell with vacuum) to 34 s (32 atoms, 3 k-points, cell with vacuum) on 4 vCPUs, summing to 3.6 min.", "r²SCAN single point, 6 runs (cell with vacuum): from 14 s (32 atoms, 15 k-points) to 34 s (48 atoms, 10 k-points) on 16 vCPUs (AMD EPYC), summing to 2.3 min.", "r²SCAN single point with band energies, 4 runs (cell with vacuum): from 38 s (32 atoms, 15 k-points, bands at 26 k-points) to 94 s (48 atoms, 10 k-points, bands at 21 k-points) on 16 vCPUs (AMD EPYC), summing to 4.2 min.", "r²SCAN single point with band energies, 2 runs (16 atoms, bands at 1 k-point): 17 s (24 k-points) and 18 s (30 k-points) on 4 vCPUs (Intel Xeon).", "HSE06 single point with band energies (16 atoms, 24 k-points, bands at 2 k-points): 53 s on 16 vCPUs (AMD EPYC).", "HSE06 single point, 4 runs (cell with vacuum): from 26 s (16 atoms, 6 k-points) to 67 s (32 atoms, 3 k-points) on 16 vCPUs (AMD EPYC), summing to 2.9 min.", "Together these used 8.0 vCPU-hours.", "These runs were for 4 cuts of its faces together."]}}